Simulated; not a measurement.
{"formula": "Y2Pd2Al", "space_group": "C2/c", "property": "relaxed structure and formation energy", "method": {"name": "r²SCAN", "program": "dft", "known_error": "On alloys and other crystals with few anions or none in our tests, it missed measured formation enthalpies by 0.05 eV per atom and volumes by 1.5% on average. Its competing phases and elements may have used any of our builds. Put on one zero, their energies agreed within 0.13 meV per atom in nine of ten, but about one magnetic run in fifty ended in another state."}, "notes": ["A learned potential took the relaxation's first steps, and DFT finished it. No distortion of lower symmetry was looked for, except any that an order of spins or orbitals brings, so the crystal may be unstable against one.", "The hull is built from a list of measured and predicted phases of these elements, in the same method. Most of those were relaxed by a learned potential and then loosely by DFT, which in a few left the potential's cell as it was.", "In our tests the cohesive energies of 22 transition metals missed by 0.4 eV per atom on average, and a compound carries its elements' errors in proportion.", "The states at the Fermi level are averaged over about 0.1 eV.", "The formation energy is relative to hcp Y (ferromagnetic in r²SCAN, unlike the real metal; the moments lower that metal by about 40 meV per Y atom), fcc Pd (ferromagnetic in r²SCAN, unlike the real metal; the moments lower that metal by about 10 meV per Pd atom) and fcc Al."], "caution": "Some of these results are doubtful; see the notes after them.", "values": {"formation_energy_eV_per_atom": -0.893, "energy_above_hull_meV_per_atom": 24, "cohesive_energy_eV_per_atom": 4.9, "band_gap_eV": 0.0, "states_at_fermi_level_per_eV_per_atom": 0.59, "unenhanced_sommerfeld_coefficient_mJ_per_K2_per_mol_of_atoms": 1.39, "density_g_per_cm3": 6.65, "volume_Å3_per_atom": 20.85, "magnetic_order": "none", "dimensions_of_bonding": 3, "is_polar": false, "nearest_neighbours_Å": {"Pd–Al": 2.6, "Y–Pd": 2.94}, "neighbours": {"Y": "6 Pd at 2.94 to 3.13 Å, 4 Al (1 at 3.27, 2 at 3.33 and 1 at 3.37 Å) and 5 Y at 3.54 to 3.67 Å", "Pd": "2 Al at 2.60 and 2.61 Å, 2 Pd at 2.71 and 2.93 Å and 6 Y at 2.94 to 3.13 Å", "Al": "4 Pd (2 at 2.60 and 2 at 2.61 Å) and 8 Y (2 at 3.27, 4 at 3.33 and 2 at 3.37 Å) [distorted icosahedron]"}, "lowest_mixture_of_other_formulas": [{"formula": "YPdAl", "space_group": "Pnma", "share_of_atoms": 0.6, "formation_energy_eV_per_atom": -0.916, "structure_is_from": "the Materials Project"}, {"formula": "YPd", "space_group": "Cmcm", "share_of_atoms": 0.4, "formation_energy_eV_per_atom": -0.921, "structure_is_from": "the Materials Project"}], "energy_above_that_mixture_meV_per_atom": 24}, "structure": {"cell": {"a": 9.816, "b": 5.543, "c": 7.911, "beta": 104.38}, "sites": [["Y", "8f", 0.1498, 0.1454, 0.1499], ["Pd", "8f", 0.129, 0.3673, 0.5], ["Al", "4e", 0, 0.6564, 0.25]], "relaxed_in": "r²SCAN", "before_relaxation": {"source": "a calculated one from the Alexandria database", "space_group": "C2/c", "cell": {"a": 9.848, "b": 5.601, "c": 7.915, "beta": 104.38}, "sites": [["Y", "8f", 0.1501, 0.142, 0.15], ["Pd", "8f", 0.1289, 0.3688, 0.4999], ["Al", "4e", 0, 0.6592, 0.25]]}}, "notes_on_the_results": {"notes": ["Learned potentials relaxed some other structures of this formula and put them higher, and DFT didn't calculate them, so one may still be lower. The nearest is in space group P4/mbm, and is estimated to lie about 55 meV per atom higher.", "The relaxed crystal is itself among the listed phases, one from Alexandria.", "No lower state came from starting with parallel or opposed spins."]}, "run_times": {"relaxation_and_ground_state": ["The learned potential PET-MAD, first guess at the structure, which DFT may not use (10 atoms): 11 s on 4 vCPUs (AMD EPYC).", "r²SCAN single point, 2 runs (10 atoms): 15 s (192 k-points, light settings) and 19 s (48 k-points, spin-polarised) on 4 vCPUs (AMD EPYC).", "r²SCAN single point, 9 runs: from 9 s (10 atoms, 405 k-points) to 22 s (20 atoms, 96 k-points, spin-polarised, light settings) on 16 vCPUs (AMD EPYC), summing to 2.1 min.", "r²SCAN relaxation (10 atoms, 200 k-points, 5 steps): 13 s on 16 vCPUs (AMD EPYC).", "r²SCAN single point with band energies (10 atoms, 200 k-points, bands at 297 k-points): 17 s on 16 vCPUs (AMD EPYC).", "Together these used 44 vCPU-minutes."]}}